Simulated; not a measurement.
{"formula": "AuZrTe2", "space_group": "Amm2", "property": "Mössbauer parameters", "of": {"nucleus": "197Au"}, "method": {"name": "r²SCAN+rVV10", "program": "dft", "known_error": "Those of linear gold(I) were 11 to 38% too small, and those of square-planar gold(III) up to 1.9 mm/s off, most of all where the measured one is near zero."}, "notes": ["Spin–orbit coupling is left out, which can move the gradients at and beside Au and Te. In our tests it moved some heavy elements' by next to nothing, and Bi's in Bi₂Se₃ by over half.", "The line was fitted to shifts from −1.47 to +2.45 mm/s, so one outside that range may be further off."], "structure": {"cell": {"a": 4.083, "b": 3.96, "c": 12.057}, "sites": [["Au", "2a", 0, 0, 0], ["Zr", "2b", 0.5, 0, 0.1693], ["Te", "2a", 0, 0, 0.76], ["Te", "2b", 0.5, 0, 0.4848]], "relaxed_in": "r²SCAN+rVV10", "starting_structure": "a calculated one from the Alexandria database"}, "values": {"sites": {"Au": {"isomer_shift_mm_per_s": null, "quadrupole_splitting_mm_per_s": -0.76, "Vzz_1e21_V_per_m2": -7.14, "asymmetry": 0.03, "Vzz_axis": "along a"}}}, "ground_state": {"method": "r²SCAN+rVV10", "program": "dft", "energy_above_hull_meV_per_atom": 88, "magnetic_order": "none"}, "notes_on_the_results": {"notes": ["The parameters are for atoms at rest. Velocities are for the γ ray of 77.3 keV. The splitting has the sign of eQVzz, for the ground level's tabulated quadrupole moment Q of +547 mb (Stone, IAEA, INDC(NDS)-0833, 2021).", "At Au the isomer shift comes out as +3.18 mm/s.", "By Löwdin's projections in the DFT code, Au's d orbitals hold 9.63 electrons, and dxy + dx²−y² − (dxz + dyz)/2 − dz² is +0.03, with z along the axis of Vzz. These counts move charge from anions to cations, so they compare only between sites with like neighbours, and to about 0.03 electron. A positive imbalance makes Vzz more positive, but uneven p orbitals, which aren't counted, often outweigh it.", "The isomer shift is against a source in Pt, from the density at the nucleus by a straight line that is fitted to the measured shifts of 12 sites. It misses those by nearly a fifth of their range, so the shift isn't given as a value."]}, "run_times": {"this_property": ["r²SCAN+rVV10 single point with electric field gradients (4 atoms, 10,584 k-points): 2.5 min on 4 vCPUs (Intel Xeon).", "r²SCAN+rVV10 single point with electric field gradients on a coarser k-mesh as a check (4 atoms, 4,200 k-points): 2.5 min on 4 vCPUs (Intel Xeon).", "r²SCAN+rVV10 single point (4 atoms, 2,112 k-points): 9 s on 16 vCPUs (AMD EPYC).", "Together these used 22 vCPU-minutes."]}}